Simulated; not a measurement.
{"material": "amorphous SiO₂/largely crystalline HfO₂ with an oxide layer of 50% Sc and 50% W", "family": "dipole layers between amorphous silica and largely crystalline hafnia", "design": {"dopant": "W", "codopant": "Sc", "share": 50}, "added_cations_1e14_per_cm2": {"Sc": 3.63, "W": 3.63}, "method": "Learned potentials made this structure. NEP89 quenched the two films, and PET-MAD relaxed them, and then, with every mass set to 25 u, melted the middle of the stack at 5000 K, held it at 3200 K for 4.5 ps, cooled it to 1400 K in 9 ps and then to 100 K, and relaxed it. r²SCAN at 500 eV (PAW, Γ point, dipole correction) then relaxed it for up to 12 steps, towards 0.12 eV/Å. Atoms tagged 0 stayed where the potentials put them, and those tagged 2 moved as one body. The undoped stacks' and crystalline oxides' values were calculated beforehand in the DFT code, with the same PAW files. A threshold shift is the vacuum step of a blank, which is the same stack with a layer of HfO₂, less this stack's.", "check_against_measurements": "This method missed its check: for six elements, differences between mean shifts were 0.32 V off, where 0.25 was allowed and predicting no change gives 0.44. That supports a large change's direction, and not its size. The other quantities are unchecked. Measured with Sc alone, in other stacks: −0.05 V for a whole film of its oxide, with fixed charge taken out (Adachi et al., ECS Transactions 11(4), 157, 2007). No measured shift was compared for W.", "limits": "There is no silicon channel, gate metal or fixed charge, and the layer was put at the interface by hand. The potentials have no explicit long-range electrostatics. PET-MAD's energies favour large dipoles more than r²SCAN's do, so it probably exaggerates differences between layers. The slab's free faces can set its gap. The melt's height is fixed by an assumed volume for each oxide, which the added thickness mostly repeats.", "note": "This is one small glass. Its step scatters from glass to glass by 0.6 to 1.2 V, depending on the layer, so only the mean of many is a prediction. A state's shares are as the DFT code divides it among the atoms, and another division would give other shares.", "zero_of_the_shifts": "The blank only adds HfO₂ to HfO₂, which should shift nothing, yet its vacuum step lies 0.26 ± 0.05 V from that of the stack with no layer, for an unknown cause. So the zero of these shifts is unsure by about that much, and those from the blank were mostly more negative than the measured ones. This layer's mean shift is negative from the blank and positive from the stack with no layer, so the calculation doesn't show which way it moves a threshold.", "threshold_shift_of_all_cells_V": {"mean": -0.121, "standard_error": 0.074, "cells": 128, "mean_from_the_stack_with_no_layer": 0.144}, "r2SCAN": {"vacuum_step_hafnia_less_silica_eV": -2.196, "slab_gap_eV": 3.106, "highest_filled_state_shares": {"O": 0.96, "Si": 0.04, "Hf": 0.0, "Sc": 0.0, "W": 0.0}, "lowest_empty_state_shares": {"O": 0.39, "Si": 0.01, "Hf": 0.02, "Sc": 0.01, "W": 0.57}, "threshold_shift_V": 0.551, "largest_force_left_eV_per_angstrom": 0.556, "dopants": {"Sc": {"effective_coordination_number": 4.83, "oxygen_bond_angstrom": 2.057, "share_of_its_oxygens_on_Si": 0.28, "share_of_its_oxygens_on_Hf": 0.61}, "W": {"effective_coordination_number": 4.65, "oxygen_bond_angstrom": 1.838, "share_of_its_oxygens_on_Si": 0.16, "share_of_its_oxygens_on_Hf": 0.68}}, "Si_O_Si_bridges": 41, "oxygens_on_one_Si": 14, "O_O_bonds": 0}, "structure_from_the_learned_potentials": {"cell_angstrom": [10.5, 10.5, 30.0], "elements": "O Si Si O O Si Si O O Si O O Si O O O O O Si O O O O O O O O O Si O O Si O O O Si Si O O O Si O O O Si O O Si O O Si Si Si O Si O O O O Si O O Si Si Si O Si Si O O O O O O Hf O Hf Hf O O O O Hf Hf O Hf O O O O O O Hf Hf O O Hf Hf O O Hf O O Hf Hf O O O O Hf Hf O O Hf O O Hf O O O O O Hf O O Hf O Hf O Hf O O O O Hf O O O Hf O O O O Hf O O O O O O O O O O Sc Sc W Sc W O O O O O O W Sc O O W", "tags": "01110100000101101000111101010101000000001111011110100011100101011101100111221122212122111222121122112212222111121121112212121211122222121122112111111111111111111111111111", "positions_angstrom": [[0.079, 10.281, 7.777], [10.337, 1.218, 11.536], [0.331, 5.916, 11.582], [0.94, 3.609, 9.923], [1.404, 2.57, 7.573], [8.562, 3.713, 11.492], [5.028, 10.358, 7.141], [2.867, 2.865, 5.463], [10.083, 4.404, 7.797], [9.795, 4.608, 6.185], [2.537, 8.238, 8.545], [9.366, 2.403, 12.068], [1.362, 2.436, 5.952], [2.135, 9.038, 11.947], [6.715, 1.393, 9.86], [9.0, 10.304, 5.618], [1.047, 6.402, 10.182], [5.268, 10.115, 8.72], [1.043, 3.939, 8.373], [8.203, 4.44, 5.834], [8.124, 9.594, 9.45], [5.68, 3.688, 9.985], [1.299, 1.894, 11.808], [0.357, 8.863, 10.093], [4.459, 1.349, 6.838], [7.296, 2.971, 15.251], [0.972, 0.906, 5.561], [6.252, 9.616, 11.141], [0.024, 10.211, 6.139], [3.315, 3.28, 11.053], [4.045, 9.175, 6.608], [6.876, 2.891, 9.253], [6.815, 3.069, 7.617], [0.403, 8.743, 5.618], [2.076, 5.134, 7.978], [9.358, 0.05, 8.829], [3.682, 5.298, 8.2], [0.218, 3.483, 5.425], [10.279, 6.094, 5.735], [7.656, 1.917, 5.498], [6.47, 9.737, 12.741], [8.558, 0.09, 17.244], [0.104, 7.385, 12.323], [5.081, 1.389, 15.868], [0.621, 7.326, 6.358], [3.947, 5.504, 9.777], [6.94, 0.71, 13.188], [6.614, 10.281, 9.717], [10.274, 10.23, 12.237], [2.228, 7.192, 6.148], [9.852, 0.873, 17.739], [4.264, 2.882, 6.309], [7.805, 0.562, 6.363], [8.265, 0.832, 7.908], [8.053, 4.24, 15.891], [8.221, 3.517, 9.911], [9.389, 5.135, 11.575], [6.435, 10.212, 6.359], [4.238, 3.925, 7.566], [4.486, 4.365, 10.793], [4.31, 6.599, 7.446], [4.362, 1.695, 13.374], [3.308, 7.849, 7.157], [1.737, 3.379, 11.317], [1.118, 7.722, 9.208], [9.983, 0.991, 9.974], [7.058, 3.302, 6.046], [0.568, 8.879, 11.726], [4.837, 4.975, 12.238], [5.545, 3.432, 5.429], [0.199, 7.421, 7.943], [2.813, 10.163, 14.533], [1.654, 3.993, 20.606], [4.296, 6.256, 15.802], [4.245, 3.809, 23.049], [0.364, 3.812, 24.524], [0.562, 9.221, 20.242], [10.28, 6.399, 16.689], [5.661, 5.564, 22.567], [3.131, 5.559, 22.761], [2.805, 0.308, 24.572], [1.325, 5.422, 15.702], [6.909, 2.058, 24.15], [2.041, 5.972, 20.864], [8.382, 5.559, 22.762], [6.91, 9.057, 24.15], [6.159, 6.667, 13.796], [7.578, 3.966, 17.431], [4.528, 9.647, 18.25], [8.055, 7.307, 24.574], [5.614, 3.812, 24.522], [5.658, 2.062, 22.564], [2.881, 0.378, 18.398], [1.66, 9.056, 24.151], [2.422, 3.843, 17.276], [6.926, 3.566, 20.247], [1.66, 5.558, 24.152], [4.247, 7.309, 23.051], [9.586, 3.744, 20.945], [7.646, 8.684, 13.352], [1.66, 2.058, 24.15], [0.364, 0.312, 24.523], [0.463, 10.32, 18.425], [9.497, 3.809, 23.05], [9.496, 7.31, 23.05], [0.363, 7.313, 24.526], [0.409, 2.062, 22.566], [4.371, 3.789, 20.889], [4.241, 1.965, 18.676], [6.244, 2.495, 13.636], [3.088, 3.57, 19.197], [3.132, 9.058, 22.762], [9.029, 8.11, 20.62], [2.766, 5.929, 17.039], [8.055, 0.307, 24.572], [4.671, 0.267, 20.908], [4.646, 8.917, 20.127], [0.776, 7.27, 20.336], [2.805, 7.306, 24.574], [3.131, 2.06, 22.761], [9.557, 2.088, 18.894], [8.382, 9.059, 22.762], [8.687, 4.021, 19.158], [2.806, 3.808, 24.575], [9.354, 7.534, 15.163], [9.496, 0.31, 23.049], [2.517, 9.453, 19.927], [0.967, 3.359, 15.939], [3.217, 6.592, 13.498], [4.245, 0.309, 23.049], [5.613, 0.313, 24.523], [0.411, 5.563, 22.567], [8.382, 2.06, 22.76], [5.613, 7.312, 24.525], [5.764, 5.186, 20.173], [0.41, 9.062, 22.566], [5.922, 7.234, 19.712], [6.949, 9.326, 19.271], [6.91, 5.558, 24.151], [5.66, 9.062, 22.567], [3.795, 7.195, 21.004], [10.07, 5.049, 18.134], [8.056, 3.808, 24.574], [0.336, 2.219, 20.544], [5.12, 9.227, 13.41], [1.326, 4.726, 12.182], [10.49, 1.787, 16.572], [1.383, 7.334, 17.305], [7.537, 5.766, 15.588], [6.599, 1.53, 18.463], [8.769, 7.562, 17.879], [7.796, 5.826, 19.737], [4.923, 3.982, 14.655], [2.164, 2.589, 14.562], [3.32, 8.616, 13.359], [5.745, 2.851, 17.279], [7.845, 7.697, 19.38], [5.659, 1.947, 20.318], [3.433, 1.271, 14.899], [5.012, 4.453, 18.43], [2.868, 5.696, 19.061], [9.63, 4.336, 15.582], [1.942, 1.814, 19.469], [6.825, 8.557, 16.029], [7.239, 3.696, 12.425], [7.595, 7.568, 14.828], [6.644, 10.308, 17.517], [10.057, 0.352, 20.964], [2.597, 1.096, 16.624], [4.679, 5.68, 14.029]]}, "structure_after_r2SCAN": {"cell_angstrom": [10.5, 10.5, 30.0], "elements": "O Si Si O O Si Si O O Si O O Si O O O O O Si O O O O O O O O O Si O O Si O O O Si Si O O O Si O O O Si O O Si O O Si Si Si O Si O O O O Si O O Si Si Si O Si Si O O O O O O Hf O Hf Hf O O O O Hf Hf O Hf O O O O O O Hf Hf O O Hf Hf O O Hf O O Hf Hf O O O O Hf Hf O O Hf O O Hf O O O O O Hf O O Hf O Hf O Hf O O O O Hf O O O Hf O O O O Hf O O O O O O O O O O Sc Sc W Sc W O O O O O O W Sc O O W", "tags": "01110100000101101000111101010101000000001111011110100011100101011101100111221122212122111222121122112212222111121121112212121211122222121122112111111111111111111111111111", "positions_angstrom": [[0.079, 10.281, 7.777], [10.464, 1.295, 11.489], [0.296, 5.975, 11.579], [1.119, 3.66, 9.936], [1.404, 2.57, 7.573], [8.58, 3.726, 11.489], [5.028, 10.358, 7.141], [2.867, 2.865, 5.463], [10.083, 4.404, 7.797], [9.795, 4.608, 6.185], [2.537, 8.238, 8.545], [9.47, 2.458, 12.025], [1.362, 2.436, 5.952], [2.202, 8.92, 11.751], [6.651, 1.455, 9.853], [9.0, 10.304, 5.618], [1.023, 6.435, 10.183], [5.268, 10.115, 8.72], [1.043, 3.939, 8.373], [8.203, 4.44, 5.834], [8.11, 9.643, 9.493], [5.704, 3.822, 9.977], [1.427, 1.994, 11.784], [0.304, 8.891, 10.051], [4.459, 1.349, 6.838], [7.265, 3.397, 15.284], [0.972, 0.906, 5.561], [6.293, 9.731, 11.223], [0.024, 10.211, 6.139], [3.471, 3.603, 11.369], [4.045, 9.175, 6.608], [6.868, 2.952, 9.26], [6.815, 3.069, 7.617], [0.403, 8.743, 5.618], [2.076, 5.134, 7.978], [9.358, 0.05, 8.829], [3.682, 5.298, 8.2], [0.218, 3.483, 5.425], [10.279, 6.094, 5.735], [7.656, 1.917, 5.498], [6.65, 9.771, 12.812], [9.338, -0.149, 17.411], [0.068, 7.454, 12.301], [5.35, 1.746, 15.603], [0.621, 7.326, 6.358], [3.916, 5.594, 9.758], [7.162, 0.716, 13.311], [6.6, 10.339, 9.739], [10.439, 10.312, 12.216], [2.228, 7.192, 6.148], [10.615, 0.68, 17.857], [4.264, 2.882, 6.309], [7.805, 0.562, 6.363], [8.265, 0.832, 7.908], [8.495, 4.243, 15.907], [8.241, 3.522, 9.907], [9.365, 5.177, 11.572], [6.435, 10.212, 6.359], [4.238, 3.925, 7.566], [4.62, 4.627, 10.833], [4.31, 6.599, 7.446], [4.531, 1.536, 13.262], [3.308, 7.849, 7.157], [1.856, 3.519, 11.377], [1.11, 7.746, 9.204], [10.025, 1.019, 9.949], [7.058, 3.302, 6.046], [0.61, 8.913, 11.672], [5.189, 5.569, 12.031], [5.545, 3.432, 5.429], [0.199, 7.421, 7.943], [2.742, 10.242, 14.237], [2.408, 3.873, 20.608], [4.686, 6.155, 15.817], [5.041, 3.705, 23.086], [1.159, 3.708, 24.561], [1.349, 9.082, 20.325], [10.684, 6.504, 16.607], [6.456, 5.46, 22.604], [3.927, 5.455, 22.798], [3.601, 0.204, 24.609], [1.641, 5.442, 15.674], [7.704, 1.954, 24.187], [2.839, 5.838, 20.89], [9.178, 5.455, 22.799], [7.705, 8.953, 24.187], [6.73, 6.462, 14.123], [8.21, 3.756, 17.439], [5.326, 9.51, 18.374], [8.85, 7.203, 24.611], [6.41, 3.708, 24.559], [6.454, 1.958, 22.601], [3.612, 0.212, 18.443], [2.456, 8.952, 24.188], [2.899, 3.835, 17.279], [7.649, 3.398, 20.225], [2.455, 5.454, 24.189], [5.042, 7.205, 23.088], [10.335, 3.644, 20.931], [7.875, 8.709, 13.339], [2.455, 1.954, 24.187], [1.16, 0.208, 24.56], [1.249, 10.153, 18.523], [10.293, 3.705, 23.087], [10.292, 7.206, 23.087], [1.159, 7.209, 24.563], [1.205, 1.958, 22.603], [5.089, 3.683, 20.889], [4.896, 1.85, 18.638], [6.309, 2.457, 13.722], [3.746, 3.483, 19.104], [3.928, 8.954, 22.799], [9.814, 7.824, 20.785], [3.146, 5.897, 17.026], [8.851, 0.203, 24.61], [5.396, 0.186, 20.958], [5.416, 8.805, 20.232], [1.582, 7.141, 20.402], [3.6, 7.202, 24.611], [3.927, 1.956, 22.798], [10.252, 1.908, 18.983], [9.177, 8.955, 22.799], [9.379, 3.824, 19.134], [3.601, 3.704, 24.612], [9.867, 7.777, 15.108], [10.291, 0.206, 23.086], [3.292, 9.34, 20.022], [1.194, 3.421, 16.101], [3.512, 6.828, 13.629], [5.04, 0.205, 23.086], [6.409, 0.209, 24.56], [1.206, 5.459, 22.604], [9.178, 1.956, 22.797], [6.409, 7.208, 24.562], [6.482, 5.022, 20.14], [1.206, 8.958, 22.603], [6.664, 7.083, 19.775], [7.704, 9.206, 19.6], [7.706, 5.454, 24.188], [6.456, 8.958, 22.604], [4.559, 7.072, 21.049], [10.659, 4.757, 17.79], [8.851, 3.704, 24.611], [1.092, 2.116, 20.577], [5.357, 9.178, 13.535], [1.3, 4.825, 12.219], [11.251, 1.61, 16.718], [1.773, 7.305, 17.387], [8.474, 5.892, 15.891], [7.242, 1.357, 18.416], [9.373, 7.58, 18.005], [8.542, 5.65, 19.73], [4.831, 4.092, 14.14], [2.43, 2.55, 14.745], [3.499, 8.769, 13.138], [6.347, 2.717, 17.216], [8.563, 7.54, 19.567], [6.337, 1.834, 20.28], [3.615, 1.199, 14.81], [5.706, 4.295, 18.432], [3.559, 5.629, 19.024], [9.933, 3.871, 15.28], [2.604, 1.733, 19.368], [7.321, 8.585, 16.069], [7.265, 3.637, 12.427], [8.083, 7.64, 14.825], [7.442, 10.051, 17.758], [10.844, 0.23, 21.016], [3.406, 0.517, 16.564], [4.987, 5.829, 13.942]]}, "run_times": ["melt and quench of 2 cells with the learned potential PET-MAD, 64 runs (170 atoms): 4,254 to 5,451 s each on 4 vCPUs (AMD EPYC).", "r²SCAN relaxation, 128 runs (170 atoms): 150 to 1,060 s each on 16 vCPUs (AMD EPYC, Intel Xeon).", "HSE06 single point, 4 runs (170 atoms): 448 to 1,343 s each on 16 vCPUs (AMD EPYC, Intel Xeon)."]}